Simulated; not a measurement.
{"material": "Al0.75Sc0.25N with Y on 8.33% of the cation sites, as a (0001) film at -2% biaxial strain", "series": ["Wurtzites with 4 Y on cation sites, in a cell of 48 formula units, as a film at -2% strain: the host changes", "Al0.75Sc0.25N with 4 X on cation sites, in a cell of 48 formula units, as a film at -2% strain: the element X changes", "Al0.75Sc0.25N with 4 Y on cation sites, in a cell of 48 formula units, as a film: the strain changes", "Al0.75Sc0.25N with n Y on cation sites, in a cell of 48 formula units, as a film at -2% strain: the number n changes"], "method": "Plane-wave PAW DFT in our DFT code, with static nuclei, in a neutral periodic cell of 48 formula units, Al32Sc12Y4N48. Structures were searched with the learned potential PET-MAD, which also proposed the steps, and relaxed on r²SCAN+rVV10's forces at the k-point (¼, ¼, ¼). Values in r²SCAN, PBEsol and LDA are each relaxed again in that functional, on its own lattice, and HSE06's are single points on the r²SCAN+rVV10 structures. Energies, gaps and charges are taken on four k-points that include Γ, after a search for lower electronic states, which also tries spin in the main method, and in the others if the gap is narrow. A gap is between the last filled and the first empty level there, a defect's included. The smooth cutoff is centred at 570 eV, or 510 eV in HSE06. The film is a bulk cell with no surfaces, whose plane is held at this strain from the same composition's stress-free wurtzite phase (positive is tensile). Its height is free. The cations are in one fixed quasi-random arrangement. Coordinations are Hoppe's effective ones, with their weighted bond lengths. The layered structure is the wurtzite's own cell, relaxed with each column's mean buckling held at zero, so it needn't be a minimum. Two cells' levels are lined up by the mean electrostatic potential at their N atoms. There is no vibrational, surface or interface energy.", "known_errors": ["The checks against measurements give mean differences, for r²SCAN+rVV10 unless another method is named. Our marks were set beforehand. A value's is in brackets, and changes between compositions or stresses have to be within 50% of their size, with 80% going the right way.", "The lattice constant a, against AlScN and GaScN films: 0.8% off on 13 values (mark 1%); the changes are 31% off; 9 of 9 go the right way. This met our marks.", "The ratio c/a, against AlScN, AlBN, GaScN and ZnMgO films: 0.9% off on 20 values (mark 1.5%); the changes are 33% off; 12 of 12 go the right way. This met our marks.", "The HSE06 gap, against AlScN, AlBN, AlYN and ZnMgO films: 12% off on 13 values (mark 10%); the changes are 39% off; 7 of 8 go the right way. This missed our marks.", "The dopant's share past which rock salt is lower than wurtzite, against where it first appears in films: 33% off on 4 values (mark 25%). This missed our marks. It's 49% against 35 to 40% in AlScN, 37% against 58% in ZnMgO, and 19% against 30% in AlCrN.", "Other dopants weren't checked, nor the effects of vacancies or strain.", "VASP's r²SCAN+rVV10 differs by 1% on 7 energies (of 339 meV per formula unit on average).", "In undoped crystals, on 33 energies (of 350 meV per formula unit on average), the differences from the RPA are 3% for r²SCAN+rVV10, 5% for r²SCAN, 9% for PBEsol, 6% for LDA and 4% for HSE06.", "A doped cell's stress-free phases are searched twice, the second time harder. So a lower form may remain.", "Another quasi-random arrangement of the dopants changed 36 energies between phases by 5% on average, and 27 meV per formula unit at most."], "energy_over_the_wurtzite_phase_meV_per_formula_unit": {"layered hexagonal (held flat)": {"r²SCAN+rVV10": 419.4, "r²SCAN": 425.2, "PBEsol": 371.0, "LDA": 374.6, "HSE06": 412.4, "methods_agree_on_the_sign": "yes"}}, "lowest_of_these": {"r²SCAN+rVV10": "wurtzite", "r²SCAN": "wurtzite", "PBEsol": "wurtzite", "LDA": "wurtzite", "HSE06": "wurtzite"}, "changes": {"from": "Al0.75Sc0.25N with Y on 8.33% of the cation sites, as a (0001) film at 0% biaxial strain", "the layered hexagonal (held flat) phase's energy over the wurtzite phase's, in meV per formula unit": {"r²SCAN+rVV10": 144.5, "r²SCAN": 141.8, "PBEsol": 140.8, "LDA": 145.9, "HSE06": 141.9, "methods_agree_on_the_sign": "yes"}, "the wurtzite phase's gap, in eV": {"r²SCAN+rVV10": 0.09, "r²SCAN": 0.09, "PBEsol": 0.12, "LDA": 0.12, "HSE06": 0.13, "methods_agree_on_the_sign": "yes"}, "the wurtzite phase's last filled and first empty levels, in eV": {"HSE06": [-0.05, 0.07]}}, "phases": {"wurtzite": {"search": "PET-MAD relaxed 17 starts, of which 17 kept this phase, and r²SCAN+rVV10 refined 1.", "r²SCAN+rVV10": {"a_A": 3.218, "c_A": 5.142, "c_over_a": 1.598, "mean_u": 0.3854, "least_and_most_buckling_of_a_column_A": [0.36, 0.71], "volume_per_cation_site_A3": 23.06, "by_element": {"Al": {"coordination": 4.0, "bond_A": 1.895, "bader_charge_e": 2.49}, "Y": {"coordination": 4.0, "bond_A": 2.186, "bader_charge_e": 1.95}, "Sc": {"coordination": 3.9, "bond_A": 2.068, "bader_charge_e": 1.87}, "N": {"coordination": 3.7, "bond_A": 1.936, "bader_charge_e": -2.29}}, "mean_stress_in_the_plane_GPa": -6.4}, "r²SCAN": {"a_A": 3.221, "c_A": 5.155}, "PBEsol": {"a_A": 3.224, "c_A": 5.133}, "LDA": {"a_A": 3.2, "c_A": 5.084}, "gap_eV": {"r²SCAN+rVV10": 3.72, "r²SCAN": 3.75, "PBEsol": 3.29, "LDA": 3.25, "HSE06": 4.63}}, "layered hexagonal (held flat)": {"r²SCAN+rVV10": {"a_A": 3.218, "c_A": 4.691, "c_over_a": 1.458, "mean_u": 0.5, "least_and_most_buckling_of_a_column_A": [0.0, 0.0], "volume_per_cation_site_A3": 21.04, "by_element": {"Al": {"coordination": 3.2, "bond_A": 1.809, "bader_charge_e": 2.51}, "Y": {"coordination": 4.2, "bond_A": 2.133, "bader_charge_e": 1.92}, "Sc": {"coordination": 3.9, "bond_A": 2.01, "bader_charge_e": 1.85}, "N": {"coordination": 3.1, "bond_A": 1.854, "bader_charge_e": -2.29}}, "mean_stress_in_the_plane_GPa": -36.8}, "r²SCAN": {"a_A": 3.221, "c_A": 4.729}, "PBEsol": {"a_A": 3.224, "c_A": 4.643}, "LDA": {"a_A": 3.2, "c_A": 4.58}, "gap_eV": {"r²SCAN+rVV10": 1.97, "r²SCAN": 2.05, "PBEsol": 1.47, "LDA": 1.39, "HSE06": 2.68}, "last_filled_and_first_empty_levels'_shifts_from_the_wurtzite_phase_eV": {"HSE06": [1.26, -0.69]}}}, "r²SCAN+rVV10_structure_of_the_wurtzite_phase": {"cell_A": [[9.654, 0.0, 0.0], [0.0, 11.148, 0.0], [0.0, 0.0, 10.285]], "fractional_positions": {"Al": "0.0012 0.0032 0.9986; 0.1611 0.2478 0.0123; 0.9994 0.1603 0.2509; 0.1621 0.4057 0.2512; 0.9940 0.9978 0.4995; 0.1558 0.2465 0.4959; 0.9982 0.1510 0.7492; 0.9999 0.4928 0.0122; 0.1611 0.9252 0.2557; 0.9982 0.5018 0.5052; 0.1596 0.7540 0.5133; 0.9909 0.6705 0.7502; 0.1614 0.9184 0.7454; 0.3335 0.1740 0.2630; 0.5037 0.4103 0.2635; 0.5096 0.2466 0.4986; 0.3307 0.4951 0.0205; 0.5001 0.7602 0.9959; 0.5066 0.9258 0.2561; 0.5072 0.7560 0.5038; 0.5010 0.9166 0.7440; 0.8406 0.2410 0.0038; 0.6669 0.1629 0.2562; 0.6730 0.9971 0.5019; 0.8350 0.2364 0.5008; 0.6737 0.1540 0.7449; 0.8334 0.7606 0.9925; 0.8315 0.9268 0.2506; 0.6697 0.5059 0.5080; 0.8346 0.7536 0.5096; 0.6707 0.6849 0.7469; 0.8386 0.9173 0.7471", "Y": "0.1700 0.4115 0.7608; 0.0013 0.6770 0.2491; 0.8352 0.4041 0.7380; 0.6656 0.5106 0.9909", "Sc": "0.1620 0.7516 0.9796; 0.3244 0.9994 0.0124; 0.4993 0.2481 0.0016; 0.3323 0.9956 0.4801; 0.3315 0.1558 0.7385; 0.4998 0.4143 0.7351; 0.3372 0.6792 0.2402; 0.3299 0.5013 0.4763; 0.3429 0.6708 0.7451; 0.6710 0.9953 0.9928; 0.8308 0.4059 0.2592; 0.6638 0.6796 0.2532", "N": "0.0001 0.0015 0.1877; 0.1648 0.2418 0.1982; 0.9974 0.1592 0.4347; 0.1455 0.4081 0.4377; 0.9996 0.9937 0.6843; 0.1490 0.2315 0.6773; 0.0030 0.1653 0.9402; 0.1670 0.4155 0.9773; 0.0054 0.4886 0.1943; 0.1770 0.7771 0.1755; 0.9981 0.6678 0.4631; 0.1450 0.9089 0.4380; 0.0047 0.5180 0.6850; 0.1543 0.7550 0.7038; 0.9794 0.6536 0.9430; 0.1554 0.9279 0.9274; 0.3335 0.0074 0.2269; 0.5023 0.2483 0.2083; 0.3330 0.1835 0.4478; 0.5187 0.4109 0.4494; 0.3316 0.9804 0.6837; 0.5176 0.2357 0.6824; 0.3179 0.1709 0.9433; 0.4751 0.4165 0.9362; 0.3341 0.4871 0.2133; 0.5020 0.7746 0.1785; 0.3322 0.6898 0.4494; 0.5203 0.9123 0.4378; 0.3371 0.5053 0.6713; 0.5143 0.7612 0.6843; 0.3477 0.6563 0.9580; 0.4893 0.9154 0.9278; 0.6658 0.0055 0.1974; 0.8328 0.2311 0.1902; 0.6699 0.1605 0.4409; 0.8320 0.4111 0.4711; 0.6690 0.9926 0.6917; 0.8371 0.2147 0.6797; 0.6805 0.1704 0.9294; 0.8517 0.4011 0.9569; 0.6555 0.5000 0.2060; 0.8236 0.7741 0.1750; 0.6714 0.6691 0.4551; 0.8336 0.9152 0.4395; 0.6619 0.5237 0.6969; 0.8355 0.7575 0.6926; 0.6663 0.6999 0.9312; 0.8521 0.9174 0.9305"}}, "run_times": ["one phase's search with PET-MAD, and its r²SCAN+rVV10 relaxations in our DFT code, 2 runs (96 atoms): 111 to 178 s each on 8 vCPUs (AMD EPYC).", "one phase's r²SCAN+rVV10 relaxations in our DFT code as a clamped film, with starts and steps from PET-MAD (96 atoms): 122 s on 8 vCPUs (AMD EPYC).", "one route's r²SCAN+rVV10 relaxations and elastic bands in our DFT code, with starts and steps from PET-MAD (96 atoms): 789 s on 8 vCPUs (AMD EPYC).", "r²SCAN+rVV10 single points in our DFT code, with a search for lower electronic states and Bader charges (96 atoms): 547 s on 8 vCPUs (AMD EPYC).", "the phases, bands and saddle relaxed again in r²SCAN, in our DFT code, with steps from PET-MAD (96 atoms): 868 s on 8 vCPUs (Intel Xeon).", "r²SCAN single points in our DFT code, with a search for lower electronic states (96 atoms): 369 s on 8 vCPUs (Intel Xeon).", "the phases, bands and saddle relaxed again in PBEsol, in our DFT code, with steps from PET-MAD (96 atoms): 1,197 s on 8 vCPUs (Intel Xeon).", "PBEsol single points in our DFT code, with a search for lower electronic states (96 atoms): 84 s on 8 vCPUs (Intel Xeon).", "the phases, bands and saddle relaxed again in LDA, in our DFT code, with steps from PET-MAD (96 atoms): 728 s on 8 vCPUs (Intel Xeon).", "LDA single points in our DFT code, with a search for lower electronic states (96 atoms): 66 s on 8 vCPUs (AMD EPYC).", "HSE06 single points in our DFT code, with a search for lower electronic states (96 atoms): 26 s on one H100."]}